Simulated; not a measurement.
{"formula": "CsGeI3", "space_group": "R3m", "property": "the gap and the moments in a hybrid functional", "method": {"name": "a hybrid functional, starting from the crystal as relaxed in r²SCAN+rVV10", "program": "dft", "settings": {"hybrid": "r2SCANh"}, "run_in": "r²SCANh", "as_run": ["The DFT code calculated the crystal as relaxed in r²SCAN+rVV10, with no atom moved, in r²SCANh, which has 10% exact exchange at every range, with the rest of exchange and correlation from r²SCAN."], "in_general": "Bands and any moments are made self-consistent in the hybrid from the ground state's magnetic order, with atoms held and without spin–orbit coupling. The less a crystal screens, the more exact exchange it needs. In our tests against 125 nonmagnetic solids' measured gaps, HSE06 was mostly nearer where PBE0 gave under 5 eV, which averaged 0.5 too wide. PBE0 was nearer above. Beyond 6.5 eV both fell short. The DFT code gives the levels and the moments, and our own scripts find the band edges among them.", "caveats": ["Spin–orbit coupling, which is left out, may narrow this gap. In our tests on 207 iodides, pooled over methods from PBE and r²SCAN to hybrids and G₀W₀, it took 0.2 eV off the gap in the median, and up to 0.5."]}, "notes": ["The DFT code calculated the crystal as relaxed in r²SCAN+rVV10, with no atom moved, in r²SCANh, which has 10% exact exchange at every range, with the rest of exchange and correlation from r²SCAN."], "values": {"band_gap_by_r²SCANh_in_eV": 1.14}, "structure": {"cell": {"a": 8.322, "c": 10.51}, "sites": [["Cs", "3a", 0, 0, 0], ["Ge", "3a", 0, 0, 0.4682], ["I", "9b", 0.1657, 0.8343, 0.3367]], "relaxed_in": "r²SCAN+rVV10", "starting_structure": "a measured one from the Crystallography Open Database"}, "notes_on_the_results": {"notes": ["Band gap (r²SCANh): 1.14 eV, direct, at the zone-boundary point k = (0, 0, 1.5). Spin–orbit coupling, which is left out, may narrow this gap. In our tests on 207 iodides, pooled over methods from PBE and r²SCAN to hybrids and G₀W₀, it took 0.2 eV off the gap in the median, and up to 0.5. r²SCAN+rVV10's own gap is 0.83 eV, and direct. Here k is in the reciprocal axes of the conventional cell."]}, "run_times": {"this_calculation": ["r²SCANh single point (5 atoms, 80 k-points): 24 s on 16 vCPUs (AMD EPYC).", "r²SCANh single point with band energies (5 atoms, 80 k-points, bands at 1 k-point): 1.8 min on 16 vCPUs (AMD EPYC).", "Together these used 35 vCPU-minutes."]}}